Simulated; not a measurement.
{"title": "On fluorinated wurtzite ZnO(10-10), with 11.9 F per nm², Si(CH₃)₃(NMe₂) hands one NMe₂ to one Zn atom, and leaves with one of the surface's halogen atoms", "sort": "barrier of a ligand exchange", "process": "A model of a step in thermal atomic layer etching. Materials and reagents are varied systematically, so this pair needn't be a known or workable etch.", "equation": "F* + Si(CH₃)₃(NMe₂) → NMe₂* + SiF(CH₃)₃", "notation": "A star marks what is bound to the surface. Each gas is the one written molecule, though some would condense or form dimers, as those of Al and Ga do strongly. NMe₂ is dimethylamide.", "surface": "fluorinated wurtzite ZnO(10-10), with 11.9 F per nm². The reacting atom is one of the top Zn atoms, chosen for its bonds to F. It starts with 4 F and 1 O as neighbours, of which no F is terminal. Only paths that hand the ligand to that atom were searched.", "series": [{"series": "On fluorides and fluorinated surfaces, Si(CH₃)₃(NMe₂) hands one NMe₂ to a metal atom, and leaves with one of the surface's halogen atoms", "what_changes": "the surface", "here": "fluorinated wurtzite ZnO(10-10), with 11.9 F per nm²"}, {"series": "On fluorinated wurtzite ZnO(10-10), with 11.9 F per nm², a reagent hands one NMe₂ to one Zn atom, and leaves with one of the surface's halogen atoms", "what_changes": "the reagent", "here": "Si(CH₃)₃(NMe₂)"}, {"series": "On fluorinated wurtzite ZnO(10-10), with 11.9 F per nm², Si(CH₃)₃L hands one L to one Zn atom, and leaves with one of the surface's halogen atoms", "what_changes": "the ligand L", "here": "NMe₂"}], "method": {"slab": "The slab was cut from the bulk crystal, with 4 bilayers, of which the lowest 2 are held. Some of the top layer's O were each exchanged for two F, at places that were sought with the learned potential PET-MAD and ranked in r²SCAN+rVV10. That layer is an oxyfluoride, with about a quarter of the F below the surface. Its back has the same ending, which is held too. For this record DFT relaxed all but the 72 held atoms of the slab's 144 (Zn₆₄O₄₈F₃₂), in a periodic cell of 12.23 by 12.23 Å at 116° (1.34 nm²) that is 30 Å high.", "dft": "Plane-wave PAW DFT, with a cutoff of 570 eV (around which the plane waves fade out), the Γ point alone, Gaussian smearing of 0.02 eV and a dipole correction. Each gas is one molecule in a box, at the same cutoff. Structures were converged on r²SCAN+rVV10's own forces, to 0.03 eV/Å unless a doubt says otherwise, by our optimiser, in which a learned potential only chooses the next point. Each energy is then a single point with a search for lower electronic states, magnetic ones included. The values in HSE06-D3(BJ), rev-vdW-DF2 and RPBE are such single points on r²SCAN+rVV10's structures, and not those methods' own minima or saddles. RPBE has no dispersion term, so can put a state that dispersion binds, as it does a large adsorbed molecule, far too high.", "search": "Paths were searched with the potential PET-MAD (PET-MAD-S 1.6, learned from r²SCAN without spin), with D3(BJ) added. From 16 choices of reacting atoms it relaxed 204 poses with the bonds half made, tried to climb from 33 of them to saddles, and drove the bonds from 20 other starts, and found 29 paths, repeats included. The choices were of these sorts: Si goes to a bridging F of the same Zn atom; Si goes to a bridging F that isn't bonded to that Zn atom. 2 of the lowest paths were then tried in DFT. The record gives one that runs downhill from the gas if there is one, and otherwise the lowest, preferring those without side reactions. Each saddle has a negative curvature in DFT, and was followed down on both sides. A lower path, or another reaction altogether, may exist. Any barrier between the gas and the path's start wasn't searched for in DFT. Where a path's products lie above its saddle, it was ranked mostly by their energy in the potential. The potential also searched for deeper bound states, from about 30 starts in which the ligand had already passed. By the potential, none was deep enough for its rise to the products to exceed the path's largest.", "zero_point_terms": "They are harmonic, from the vibrations of 16 atoms at and around the reacting bonds, with all the others held. None is given for a value whose free molecule isn't wholly among those atoms.", "warnings": "The optimiser's points go through the program's interface for dynamics, which can warn of a trajectory's energy whenever the search jumps to an unrelated structure. A real change of electronic state at a given structure shows against its single point, and is then listed as a doubt."}, "known_errors": ["This sort missed our check against the temperatures at which chlorosilanes begin to exchange Cl for F on fluoride powders, which tests only an order. Over 14 cases, the path's highest point over the free reagent in r²SCAN+rVV10 put 16 of 22 like pairs (73%) in the measured order, where the mark was 75% and chance gives 50%. No other reagent or sort of surface was tested. Si(CH₃)₄, which doesn't react, lay above SiCl₄ on 5 of the 5 fluorides that have both values, where the mark was 5 of 6. No single step's measured barrier was found.", "A search with twice the effort and another seed led DFT to a highest saddle or a product over 0.1 eV lower in 8 of 28 repeated cases (by up to 1.19 eV), and to another sort of outcome in 3. On bare oxides alone, it found a lower one in 4 of 7. A finer k-mesh changed 14 cases' energies by 0.003 eV on average (0.4% of their mean size), and by at most 0.01.", "Molecules and crystals passed our check of the changes between like cases, against measured or tabulated enthalpies, which include the vibrations that these energies lack. r²SCAN+rVV10's mean errors, with their shares of the enthalpies' mean size, were 0.17 eV (5%) for 19 sublimations of halides, 0.10 eV (9%) for 13 gaseous dimers and adducts, 0.31 eV (33%) for 9 gas reactions that each exchange two to four F for Cl (half of it from InF₃ alone) and 0.33 eV (35%) for 4 reactions that form gaseous acetylacetonates. In the first two groups its values mostly lie above the enthalpies. On r²SCAN+rVV10's structures the four shares were 4, 8, 50 and 52% in HSE06-D3(BJ); 11, 10, 39 and 46% in rev-vdW-DF2; 43, 42, 41 and 53% in RPBE; 4, 5, 35 and 24% in ωB97M-V.", "Energies are electronic ones, extrapolated to no smearing, with no zero-point, thermal or entropy terms and no spin–orbit coupling. They hold for this slab and coverage, and the slab's size wasn't varied for this case."], "doubts": ["Some of these results are doubtful; see the notes after them."], "reacting_bonds": {"site_and_mechanism": "Si goes to a bridging F of the same Zn atom", "bonds_to_form": ["N158–Zn131", "Si145–F144"], "bonds_to_break": ["Si145–N158"], "bonds_free_to_break_or_stay": ["F144–Zn131", "F144–Zn133"]}, "outcome": "One saddle was found on the path.", "values": [{"quantity": "barrier", "definition": "The energy of the saddle less that of the adsorbed complex. The path itself starts 0.90 eV above the latter, and no barrier between those two was calculated.", "eV": {"r²SCAN+rVV10": 1.47, "HSE06-D3(BJ)": 1.56, "rev-vdW-DF2": 1.52, "RPBE": 1.96}, "agreement": "The slab's 3 methods with dispersion span 0.09 eV, or 6% of r²SCAN+rVV10's value.", "zero_point_term_to_add_eV": {"r²SCAN+rVV10": -0.02}}, {"quantity": "saddle's energy from the gas", "definition": "The energy of the saddle less that of the reactants apart. It's negative where the saddle lies below the gas's level.", "eV": {"r²SCAN+rVV10": -0.15, "HSE06-D3(BJ)": 0.02, "rev-vdW-DF2": 0.07, "RPBE": 1.53}, "agreement": "The slab's 3 methods with dispersion disagree on the sign, and span 0.22 eV, or 147% of r²SCAN+rVV10's value. RPBE, without dispersion, has the opposite sign to r²SCAN+rVV10."}, {"quantity": "reverse barrier", "definition": "The energy of the saddle less that of the path's end.", "eV": {"r²SCAN+rVV10": 0.52, "HSE06-D3(BJ)": 0.24, "rev-vdW-DF2": 0.66, "RPBE": 0.84}, "agreement": "The slab's 3 methods with dispersion span 0.42 eV, or 81% of r²SCAN+rVV10's value.", "zero_point_term_to_add_eV": {"r²SCAN+rVV10": -0.01}}, {"quantity": "adsorption energy", "definition": "The energy of the adsorbed complex less that of the reactants apart. It's negative where the gas binds, before it reacts. Only places near the reacting sites were searched.", "eV": {"r²SCAN+rVV10": -1.62, "HSE06-D3(BJ)": -1.54, "rev-vdW-DF2": -1.45, "RPBE": -0.43}, "agreement": "The slab's 3 methods with dispersion agree on the sign, and span 0.17 eV, or 10% of r²SCAN+rVV10's value. RPBE, without dispersion, has the same sign as r²SCAN+rVV10."}, {"quantity": "reaction energy", "definition": "The energy of the products apart less that of the reactants apart. It's negative where the step releases energy. The surface after was relaxed from this path's end, and may not be in its lowest form.", "eV": {"r²SCAN+rVV10": -1.03, "HSE06-D3(BJ)": -1.0, "rev-vdW-DF2": -1.05, "RPBE": -0.79}, "agreement": "The slab's 3 methods with dispersion agree on the sign, and span 0.05 eV, or 5% of r²SCAN+rVV10's value. RPBE, without dispersion, has the same sign as r²SCAN+rVV10."}, {"quantity": "reaction energy before anything leaves", "definition": "The energy of the path's end less that of the reactants apart.", "eV": {"r²SCAN+rVV10": -0.67, "HSE06-D3(BJ)": -0.22, "rev-vdW-DF2": -0.59, "RPBE": 0.69}, "agreement": "The slab's 3 methods with dispersion agree on the sign, and span 0.45 eV, or 67% of r²SCAN+rVV10's value. RPBE, without dispersion, has the opposite sign to r²SCAN+rVV10."}, {"quantity": "desorption energy of what leaves", "definition": "The energy of the products apart less that of the path's end. It includes the surface's relaxation afterwards, and no barrier to it was searched for.", "eV": {"r²SCAN+rVV10": -0.35, "HSE06-D3(BJ)": -0.78, "rev-vdW-DF2": -0.47, "RPBE": -1.48}, "agreement": "The slab's 3 methods with dispersion agree on the sign, and span 0.43 eV, or 123% of r²SCAN+rVV10's value. RPBE, without dispersion, has the same sign as r²SCAN+rVV10."}, {"quantity": "reaction energy once the surface has settled", "definition": "The same equation's energy, with the surface after in the lowest form that a separate search found for the ligand on that atom. It was relaxed by DFT, at a cutoff of 570 eV throughout, and no path to it was calculated. This record's doubts don't cover that form. In that form, 1 of the surface's own O has changed site. That state's energy includes this, on which the methods can differ much. r²SCAN+rVV10 chose that product, and in RPBE the path's own is lower.", "eV": {"r²SCAN+rVV10": -1.17, "rev-vdW-DF2": -1.04, "RPBE": -0.38, "HSE06-D3(BJ)": -0.96, "ωB97M-V": -1.16}, "agreement": "The slab's 4 methods with dispersion agree on the sign, and span 0.21 eV, or 18% of r²SCAN+rVV10's value. RPBE, without dispersion, has the same sign as r²SCAN+rVV10."}], "notes": ["Where two minima follow each other on the path, the saddle between them wasn't located. They can differ in conformation or in bonding.", "No rate is given, since the barrier or the vibrations that were calculated don't support one.", "HSE06-D3(BJ)'s values are less sure, since the program warned of the path's end (gap may close)."], "states": {"about": "All of these are r²SCAN+rVV10's, unless a key names another method. An atom's number is its place in the cell, and a bonded neighbour is any atom within about 1.3 times the sum of the covalent radii, which at a saddle can be a mere contact. Energies count from the surface before the step, with any arriving gas far away. An imaginary wavenumber is from DFT's curvature along a direction that the optimiser's model gave, so its size is a lower limit. Atoms' moments are Hirshfeld's. A slab's gap and edges are those of the whole thin slab at its k-points, surface states and underside included, so they aren't the material's own. Where a molecule has no bound empty level, its LUMO is a state of its box. The dipole is the whole cell's, and is positive where its positive end is on top.", "in_order": [{"state": "the surface before the step", "is": "a minimum", "lengths_Å": {"F144–Zn131": 1.94, "F144–Zn133": 1.94}, "bonded_neighbours_Å": {"Zn131": "F139 1.92, F144 1.94, F122 2.08, F107 2.23, O117 2.01", "Zn133": "O125 1.90, O117 2.09, F144 1.94, F138 1.95", "F144": "Zn131 1.94, Zn133 1.94"}, "bader_charges_e": {"Zn131": 1.46, "Zn133": 1.41, "F144": -0.74}, "gap_eV": {"r²SCAN+rVV10": 1.79, "HSE06-D3(BJ)": 3.08}, "band_edges_from_the_vacuum_eV": {"r²SCAN+rVV10": {"highest_filled": -7.93, "lowest_empty": -6.14}, "HSE06-D3(BJ)": {"highest_filled": -8.88, "lowest_empty": -5.8}}, "dipole_e_Å": -0.04}, {"state": "the arriving gas", "is": "a molecule of SiC₅H₁₅N", "lengths_Å": {"Si145–N158": 1.74}, "bonded_neighbours_Å": {"Si145": "N158 1.74, C154 1.87, C150 1.87, C146 1.88", "N158": "C160 1.45, C159 1.45, Si145 1.74"}, "bader_charges_e": {"Si145": 3.02, "N158": -1.51}, "homo_lumo_gap_eV": {"r²SCAN+rVV10": 4.76, "HSE06-D3(BJ)": 5.12}}, {"state": "the adsorbed complex", "is": "a minimum off the path, the lowest that was found with the gas whole, which may lie at another site", "energy_eV": -1.62, "lengths_Å": {"Si145–N158": 1.82, "N158–Zn136": 2.03, "Si145–Zn136": 3.2}, "bonded_neighbours_Å": {"Zn136": "O128 1.90, F141 1.96, F139 1.98, N158 2.03", "Si145": "N158 1.82, C146 1.86, C150 1.86, C154 1.87", "N158": "C159 1.48, C160 1.49, Si145 1.82, Zn136 2.03"}, "bader_charges_e": {"Zn136": 1.37, "Si145": 2.98, "N158": -1.43, "sum over the atoms from the gas": 0.21}, "gap_eV": {"r²SCAN+rVV10": 1.77, "HSE06-D3(BJ)": 3.06}, "dipole_e_Å": 1.15, "other_bonds_since_the_reactants": "F106–Zn133 and Zn136–N158 formed, and F106–Zn130 and O120–Zn136 parted"}, {"state": "the path's start", "is": "a minimum", "energy_eV": -0.72, "lengths_Å": {"N158–Zn131": 3.73, "Si145–F144": 3.41, "Si145–N158": 1.75, "F144–Zn131": 1.95, "F144–Zn133": 1.96}}, {"state": "intermediate 1", "is": "a minimum", "energy_eV": -1.25, "lengths_Å": {"N158–Zn131": 2.07, "Si145–F144": 3.0, "Si145–N158": 1.84, "F144–Zn131": 2.05, "F144–Zn133": 1.9}, "other_bonds_since_the_reactants": "F106–Zn133 and F107–Zn136 formed, and F106–Zn130 and F107–Zn131 parted"}, {"state": "the saddle", "is": "a saddle", "energy_eV": -0.15, "lengths_Å": {"N158–Zn131": 1.93, "Si145–F144": 1.75, "Si145–N158": 2.26, "F144–Zn131": 2.61, "F144–Zn133": 1.99}, "angles_deg": {"Si145–N158–Zn131": 100, "F144–Zn131–N158": 64, "N158–Si145–F144": 75, "Zn131–F144–Si145": 93, "Zn133–F144–Si145": 175}, "imaginary_wavenumber_per_cm": 39, "bonded_neighbours_Å": {"Zn131": "N158 1.93, O117 1.97, F139 2.03, F122 2.18", "Zn133": "O125 1.90, O117 2.12, F144 1.99, F138 2.01, F106 2.13", "F144": "Si145 1.75, Zn133 1.99", "Si145": "F144 1.75, C150 1.87, C146 1.87, C154 1.90, N158 2.26", "N158": "C159 1.47, C160 1.47, Zn131 1.93, Si145 2.26"}, "bader_charges_e": {"Zn131": 1.29, "Zn133": 1.43, "F144": -0.87, "Si145": 3.0, "N158": -1.2}, "gap_eV": {"r²SCAN+rVV10": 0.33, "HSE06-D3(BJ)": 1.22}, "dipole_e_Å": 0.38, "other_bonds_since_the_reactants": "F106–Zn133 and F107–Zn136 formed, and F106–Zn130 and F107–Zn131 parted"}, {"state": "the path's end", "is": "a minimum", "energy_eV": -0.67, "lengths_Å": {"N158–Zn131": 2.03, "Si145–F144": 1.67, "Si145–N158": 3.97, "F144–Zn131": 3.34, "F144–Zn133": 2.21}, "bonded_neighbours_Å": {"Zn131": "O117 1.98, F139 2.01, F122 2.07, F107 2.16, N158 2.03", "Zn133": "O125 1.91, O117 1.99, F138 1.99, F106 2.20, F144 2.21", "F144": "Si145 1.67, Zn133 2.21", "Si145": "F144 1.67, C154 1.85, C150 1.85, C146 1.86", "N158": "C159 1.43, C160 1.44, Zn131 2.03"}, "bader_charges_e": {"Zn131": 1.39, "Zn133": 1.4, "F144": -0.88, "Si145": 3.04, "N158": -0.91}, "moments_muB": {"cell": 1.46, "Zn131": 0.02}, "gap_eV": {"r²SCAN+rVV10": 0.02, "HSE06-D3(BJ)": 0.19}, "dipole_e_Å": 1.59, "other_bonds_since_the_reactants": "F106–Zn133 formed"}, {"state": "the surface after the step", "is": "a minimum", "lengths_Å": {"N158–Zn131": 1.99}, "bonded_neighbours_Å": {"Zn131": "F139 1.97, F122 2.11, F107 2.26, N158 1.99, O117 2.05", "Zn133": "O125 1.91, O117 2.17, N158 1.97, F138 1.99", "N158": "C160 1.47, C159 1.47, Zn133 1.97, Zn131 1.99"}, "bader_charges_e": {"Zn131": 1.36, "Zn133": 1.31, "N158": -1.18}, "gap_eV": {"r²SCAN+rVV10": 1.03, "HSE06-D3(BJ)": 2.07}, "band_edges_from_the_vacuum_eV": {"r²SCAN+rVV10": {"highest_filled": -6.58, "lowest_empty": -5.54}, "HSE06-D3(BJ)": {"highest_filled": -7.28, "lowest_empty": -5.22}}, "dipole_e_Å": 0.4, "other_bonds_since_the_reactants": "Zn133–N158 formed"}, {"state": "the leaving gas", "is": "a molecule of SiC₃H₉F", "lengths_Å": {"Si145–F144": 1.61}, "bonded_neighbours_Å": {"F144": "Si145 1.61", "Si145": "F144 1.61, C146 1.86, C150 1.86, C154 1.86"}, "bader_charges_e": {"F144": -0.88, "Si145": 3.06}, "homo_lumo_gap_eV": {"r²SCAN+rVV10": 7.31, "HSE06-D3(BJ)": 7.63}}]}, "structures": {"about": "Positions in Å of the reacting groups and the atoms that hold them, with the vacuum along +z. The minima and saddles are r²SCAN+rVV10's. The slab is periodic in its plane, so two bonded atoms may be printed a cell apart.", "the path's start": "F106 2.32 10.25 15.85; F107 -1.08 4.81 15.82; O117 0.63 7.15 16.27; F122 1.85 4.48 16.84; O125 3.66 7.18 17.09; Zn131 0.20 5.58 17.45; Zn133 1.98 7.92 17.62; F138 2.53 9.68 18.29; F139 -0.91 4.20 18.22; F144 1.04 6.70 18.81; Si145 0.43 5.04 21.73; C146 0.10 4.08 23.30; H147 -0.45 4.70 24.02; H148 -0.49 3.19 23.12; H149 1.03 3.77 23.78; C150 -1.21 5.55 21.01; H151 -1.79 4.70 20.64; H152 -1.82 6.05 21.78; H153 -1.09 6.26 20.18; C154 1.48 6.54 22.10; H155 2.43 6.27 22.57; H156 1.68 7.12 21.20; H157 0.95 7.18 22.80; N158 1.31 3.99 20.64; C159 0.81 2.66 20.36; C160 2.65 4.21 20.17; H161 -0.24 2.57 20.64; H162 1.38 1.89 20.90; H163 0.91 2.43 19.29; H164 2.99 5.22 20.39; H165 3.36 3.49 20.59; H166 2.69 4.08 19.07", "the saddle": "F106 2.01 9.85 15.84; F107 -1.36 4.15 15.65; O117 0.58 7.12 16.38; F122 1.89 4.54 16.82; O125 3.58 7.34 17.01; Zn131 0.41 5.79 17.82; Zn133 2.01 8.35 17.35; F138 2.73 9.98 18.27; F139 -1.32 4.73 17.92; F144 1.05 8.00 19.05; Si145 0.21 7.54 20.52; C146 1.10 7.09 22.11; H147 0.59 7.60 22.93; H148 1.18 6.03 22.35; H149 2.11 7.50 22.08; C150 -1.55 7.00 20.18; H151 -1.75 5.96 19.91; H152 -2.14 7.25 21.06; H153 -1.94 7.64 19.38; C154 -0.09 9.39 20.85; H155 0.85 9.92 21.05; H156 -0.56 9.87 20.00; H157 -0.74 9.53 21.72; N158 0.99 5.61 19.65; C159 0.47 4.38 20.27; C160 2.46 5.54 19.73; H161 -0.62 4.38 20.30; H162 0.84 4.28 21.29; H163 0.80 3.48 19.72; H164 2.93 6.40 19.26; H165 2.79 5.49 20.77; H166 2.85 4.63 19.24", "the path's end": "F106 2.16 9.92 15.93; F107 -0.98 4.82 15.84; O117 0.65 7.14 16.39; F122 1.95 4.43 16.85; O125 3.63 7.20 17.09; Zn131 0.29 5.51 17.45; Zn133 2.04 8.23 17.32; F138 2.87 9.71 18.36; F139 -1.05 4.24 18.23; F144 0.80 8.34 19.15; Si145 0.71 9.35 20.47; C146 2.15 8.87 21.52; H147 2.23 9.54 22.38; H148 2.08 7.85 21.91; H149 3.08 8.95 20.95; C150 -0.93 8.96 21.22; H151 -1.00 7.94 21.61; H152 -1.13 9.64 22.06; H153 -1.74 9.10 20.50; C154 0.79 11.13 19.95; H155 1.81 11.48 19.80; H156 0.22 11.28 19.03; H157 0.32 11.75 20.72; N158 1.06 5.57 19.33; C159 0.17 5.51 20.45; C160 2.45 5.36 19.63; H161 -0.81 5.90 20.19; H162 0.59 6.04 21.31; H163 0.05 4.46 20.74; H164 3.09 5.94 18.96; H165 2.69 5.58 20.67; H166 2.69 4.30 19.45"}, "notes_on_the_results": {"doubts": ["The path's start lies 0.90 eV above the adsorbed complex. No path up to it was converged, so a higher saddle may lie there.", "The products apart lie below the path's end, so the surface or the molecule has rearranged, and the desorption energy is no plain binding energy.", "A lower electronic state turned up at the path's end, and was relaxed there. The path itself was followed in a higher one.", "The total spin changes between the saddle and the path's end. The crossing between the spin states wasn't calculated, and may lie higher or slow the step.", "The total spin changes between the path's end and the products apart. The crossing between the spin states wasn't calculated, and may lie higher or slow the step.", "In the path's start and the path's end the gap has closed, or nearly, so electrons have probably moved in a way that this functional and cell describe poorly.", "In the adsorbed complex, from which the barrier counts, the gas is bonded to Zn136 and not to the reacting site. It binds there by 1.62 eV in r²SCAN+rVV10, so much of that value may be its release, and not the reaction's own barrier.", "The single point of the path's start has a force of 0.15 eV/Å, where the run that made its structure had 0.02."]}, "run_times": ["search for a molecule's low forms with the learned potential OrbMol-v2, 2 runs (14 to 22 atoms): 22 to 108 s each on 8 vCPUs (AMD EPYC).", "search for the step's paths with the learned potential PET-MAD and D3(BJ) (166 atoms): 5,149 s on 16 vCPUs (Intel Xeon).", "r²SCAN+rVV10 relaxation, with the learned potential PET-MAD choosing the steps, 11 runs (144 to 166 atoms): 44 to 3,881 s each on 16 vCPUs (AMD EPYC, Intel Xeon).", "r²SCAN+rVV10 single point, with a search for lower electronic states, 15 runs (144 to 166 atoms): 83 to 545 s each on 16 vCPUs (AMD EPYC, Intel Xeon).", "r²SCAN+rVV10 relaxation of a molecule in the DFT code, with the learned potential PET-MAD choosing the steps, 3 runs (14 to 22 atoms): 24 to 84 s each on 8 vCPUs (AMD EPYC, Intel Xeon).", "r²SCAN+rVV10 single point of a molecule in the DFT code, with a search for lower electronic states, 5 runs (14 to 22 atoms): 28 to 99 s each on 8 vCPUs (AMD EPYC, Intel Xeon).", "r²SCAN+rVV10 search for saddles and their ends in the DFT code, with the learned potential PET-MAD choosing the steps (166 atoms): 7,236 s on 16 vCPUs (Intel Xeon).", "rev-vdW-DF2 single point of a molecule in the DFT code, with a search for lower electronic states, 4 runs (14 to 22 atoms): 25 to 68 s each on 8 vCPUs (AMD EPYC, Intel Xeon).", "RPBE single point of a molecule in the DFT code, with a search for lower electronic states, 4 runs (14 to 22 atoms): 15 to 38 s each on 8 vCPUs (AMD EPYC, Intel Xeon).", "HSE06-D3(BJ) single point of a molecule in the DFT code, with a search for lower electronic states, 2 runs (22 atoms): 17 to 21 s each on one H200.", "HSE06-D3(BJ) single point of a molecule in the DFT code, with a search for lower electronic states, 2 runs (14 atoms): 38 to 63 s each on 8 vCPUs (AMD EPYC, Intel Xeon).", "rev-vdW-DF2 single point, with a search for lower electronic states, 3 runs (144 to 152 atoms): 48 to 88 s each on 16 vCPUs (AMD EPYC).", "RPBE single point, with a search for lower electronic states, 3 runs (144 to 152 atoms): 33 to 54 s each on 16 vCPUs (AMD EPYC).", "HSE06-D3(BJ) single point, with a search for lower electronic states (144 atoms): 15 s on one H100.", "rev-vdW-DF2 single points on 4 structures in the DFT code, with a search for lower electronic states (166 atoms): 497 s on 16 vCPUs (AMD EPYC).", "RPBE single points on 4 structures in the DFT code, with a search for lower electronic states (166 atoms): 621 s on 16 vCPUs (AMD EPYC).", "HSE06-D3(BJ) single points on 4 structures in the DFT code, with a search for lower electronic states (166 atoms): 1,349 s on 32 vCPUs (AMD EPYC).", "r²SCAN+rVV10 force constants by finite differences in the DFT code, 5 runs (144 to 166 atoms): 589 to 5,628 s each on 16 vCPUs (AMD EPYC, Intel Xeon).", "r²SCAN+rVV10 force constants by finite differences in the DFT code, 2 runs (14 to 22 atoms): 302 to 350 s each on 8 vCPUs (AMD EPYC, Intel Xeon).", "search for bound states with the learned potential PET-MAD and D3(BJ) (166 atoms): 357 s on 16 vCPUs (Intel Xeon).", "HSE06-D3(BJ) single point, with a search for lower electronic states, 2 runs (144 to 152 atoms): 15 to 22 s each on one H200.", "ωB97M-V single point, with a search for lower electronic states, 2 runs (144 to 152 atoms): 29 to 39 s each on one H200.", "search for low forms with the learned potential PET-MAD and D3(BJ) (152 atoms): 1,129 s on 16 vCPUs (AMD EPYC).", "r²SCAN+rVV10 relaxation of a molecule in the DFT code, with the learned potential OrbMol-v2 choosing the steps, 2 runs (14 to 22 atoms): 19 to 61 s each on 16 vCPUs (AMD EPYC).", "ωB97M-V single point of a molecule in the DFT code, with a search for lower electronic states, 2 runs (14 to 22 atoms): 18 to 19 s each on one H200.", "a run of the DFT code that needed more memory (14 atoms): 55 s on 8 vCPUs (AMD EPYC)."]}